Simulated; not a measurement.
{"material": "BaHf₀.₅Ti₀.₅O₃/La₀.₅Y₀.₅ScO₃ on BaHf₀.₅Ti₀.₅O₃(001)", "family": "junctions of perovskite oxides", "design": {"substrate": "BaHf0.5Ti0.5O3", "face": "001", "first": "BaHf0.5Ti0.5O3", "second": "La0.5Y0.5ScO3"}, "junction": "BaHf₀.₅Ti₀.₅O₃/La₀.₅Y₀.₅ScO₃ on BaHf₀.₅Ti₀.₅O₃(001)", "structure": "perovskite", "substrate": "BaHf₀.₅Ti₀.₅O₃", "face": "(001)", "method": {"program": "dft", "version": "0.2.0 for most permittivities and relaxations of superlattices", "settings": "PAW at 520 eV. Each layer is relaxed in r²SCAN as a strained bulk crystal. Its band edges are those of a dielectric-dependent hybrid, which is PBE0 with its share of exact exchange set once to the inverse of the layer's electronic permittivity in r²SCAN. r²SCAN adds the shifts from a finer k-mesh and from spin–orbit coupling. The potentials at the atoms of an r²SCAN superlattice line up the two layers, whose middles are held while the interfaces relax, and the barriers are the mean of its two interfaces'."}, "check_against_measurements": {"summary": "The barrier for holes was compared with five measured junctions (Schafranek et al., 2011; Treske et al., 2015; Baniecki et al., 2017; Kim et al., 2019; Hoffmann et al., 2026), which are too few for a verdict. Two of the five are photoemission values that their authors think 0.3 and 0.4 eV too small, and two more junctions were left out since laboratories disagree. Its mean error was 0.58 eV in a value, more than the measured values' mean size of 0.34 eV, and 0.43 eV in a change between two junctions, which beats predicting no change (0.73 eV) only through one of the five. Two barriers calculated as 1.1 eV were measured as 0.16 and 0.30 eV, and one calculated as −0.54 eV as 0.15 eV. HSE06, which hadn't been chosen beforehand, did better on the same five, with 0.37 eV in a value and 0.16 eV in a change. The barrier for electrons did worse than predicting no change, with a mean error of 1.2 eV on six junctions, whose values were derived from valence offsets and gaps, or from tunnelling fits that their authors call underestimates (Kim et al., 2017 and 2019; Cho et al., 2021). Alloys and the gaps are unchecked.", "properties": {"barrier for holes": {"bar": "missed, with too few cases, an error in a change of 0.43 eV, against a bar of 0.35 and 0.73 for predicting no change, and an error in a value of 0.58 eV, against a bar of 0.17", "least_change_taken_as_resolved": "0.75 eV"}}, "failed": {"barrier for electrons": "an error in a change of 0.83 eV, against a bar of 0.13 and 0.27 for predicting no change"}}, "warnings": "An alloy is one small ordered cell, the interfaces are undoped, and the atoms don't vibrate. Whether a layer could be grown, or would relax its strain, separate or take another structure, is untested. Each bulk layer keeps a centre of inversion, so a ferroelectric is calculated unpolarised. The superlattice's free planes can polarise. In five junctions with a titanate, barring their moves in the plane changed the r²SCAN line-up by up to 0.05 eV. Relaxed in the DFT code's r²SCAN, eleven alloys' lattice constants lay from 0.1% below to 0.8% above the interpolated ones, so an alloy's strains can be out by that much. Two B cations in equal amounts are in rock-salt order, whose gap may be far from a random alloy's. The layers share an AO plane at one interface and a BO₂ plane at the other, and the barriers are the mean of the two. Those planes leave no charge even where the cations' valences differ, so any electron gas is left out.", "definitions": "The barrier for electrons is the second layer's conduction edge less the first's, and that for holes is the first's valence edge less the second's. Of the four methods, the last is the result, and the only one that the check against measurements speaks of. The substrate only sets the lattice in the plane. Strain is positive under tension, against a lattice that in an alloy is interpolated linearly between calculated ones.", "barriers_from_the_first_layer_into_the_second_eV": {"r²SCAN": {"electrons": 1.64, "holes": -0.174}, "HSE06": {"electrons": 1.852, "holes": -0.2}, "dielectric-dependent hybrid": {"electrons": 1.914, "holes": -0.06}, "that hybrid with spin–orbit coupling": {"electrons": 1.944, "holes": -0.061}}, "calculated_alignment": "between straddling and staggered, as one barrier is under 0.1 eV", "layers": [{"material": "BaHf₀.₅Ti₀.₅O₃", "is_an_ordered_model_of_an_alloy": true, "strains_along_the_cell_vectors_in_the_plane_percent": [0.0, 0.0], "principal_strains_in_the_plane_percent": [0.0, 0.0], "strain_along_the_growth_percent": -0.14, "mean_bonds_A": {"Hf–O": 2.094, "Ti–O": 1.99}, "mean_B_O_B_angles_degrees": {"in the plane": 180.0, "across the plane": 180.0}, "electronic_permittivity_r2scan": 5.04, "share_of_exact_exchange": 0.198, "orbitals_of_the_edges_r2scan": {"valence": {"O 2p": 1.0}, "conduction": {"O 2p": 0.021, "Hf 5d": 0.252, "Ti 3d": 0.725}}, "gap_eV": {"r²SCAN": 2.891, "HSE06": 3.982, "dielectric-dependent hybrid": 4.246, "that hybrid with spin–orbit coupling": 4.217}, "structure_before_relaxing_A": {"symbols": ["O", "O", "O", "O", "O", "O", "O", "O", "O", "O", "O", "O", "Hf", "Ti", "Ti", "Hf", "Ba", "Ba", "Ba", "Ba"], "cell": [[5.778, 0.0, 0.0], [0.0, 5.778, 0.0], [0.0, 0.0, 8.171]], "positions": [[1.30005, 1.58895, -0.204283], [4.18905, 1.30005, 0.204283], [1.58895, 4.47795, -0.204283], [4.47795, 4.18905, 0.204283], [0.288888, 0.0, 2.04275], [2.600112, 2.889, 2.04275], [1.30005, 1.58895, 4.289783], [4.18905, 1.30005, 3.881217], [1.58895, 4.47795, 4.289783], [4.47795, 4.18905, 3.881217], [-0.288888, 0.0, 6.12825], [3.177888, 2.889, 6.12825], [0.0, 0.0, 0.0], [2.889, 2.889, 0.0], [0.0, 0.0, 4.0855], [2.889, 2.889, 4.0855], [2.889, 0.0, 2.04275], [0.0, 2.889, 2.04275], [2.889, 0.0, 6.12825], [0.0, 2.889, 6.12825]]}, "structure_after_relaxing_A": {"symbols": ["O", "O", "O", "O", "O", "O", "O", "O", "O", "O", "O", "O", "Hf", "Ti", "Ti", "Hf", "Ba", "Ba", "Ba", "Ba"], "cell": [[5.778, 0.0, 0.0], [0.0, 5.778, 0.0], [0.000315, 0.0, 8.159659]], "positions": [[1.48122, 1.480787, 8.159056], [4.297213, 1.480911, 0.000576], [1.481102, 4.297089, 8.159083], [4.297095, 4.297213, 0.000603], [0.000935, -1.6e-05, 2.092254], [2.888222, 2.888984, 1.987575], [1.40837, 1.408089, 4.080405], [4.370063, 1.408213, 4.079227], [1.408252, 4.369787, 4.080432], [4.369945, 4.369911, 4.079254], [5.77738, 1.6e-05, 6.067405], [2.890092, 2.889016, 6.172083], [0.0, 0.0, -0.0], [2.889, 2.889, -0.0], [0.000157, 0.0, 4.079829], [2.889157, 2.889, 4.079829], [2.889064, 1.9e-05, 2.039923], [9.3e-05, 2.889019, 2.039907], [2.889251, -1.9e-05, 6.119736], [0.000221, 2.888981, 6.119752]]}}, {"material": "La₀.₅Y₀.₅ScO₃", "is_an_ordered_model_of_an_alloy": true, "strains_along_the_cell_vectors_in_the_plane_percent": [2.21, 2.21], "principal_strains_in_the_plane_percent": [2.21, 2.21], "strain_along_the_growth_percent": -1.51, "mean_bonds_A": {"Sc–O": 2.125}, "mean_B_O_B_angles_degrees": {"in the plane": 145.5, "across the plane": 140.0}, "electronic_permittivity_r2scan": 4.5, "share_of_exact_exchange": 0.222, "orbitals_of_the_edges_r2scan": {"valence": {"O 2p": 0.983, "La 5d": 0.006}, "conduction": {"O 2p": 0.036, "Sc 3d": 0.692, "La 5d": 0.091, "La 4f": 0.15, "Y 4d": 0.03}}, "gap_eV": {"r²SCAN": 4.356, "HSE06": 5.634, "dielectric-dependent hybrid": 6.1, "that hybrid with spin–orbit coupling": 6.099}, "structure_before_relaxing_A": {"symbols": ["O", "O", "O", "O", "O", "O", "O", "O", "O", "O", "O", "O", "Sc", "Sc", "Sc", "Sc", "La", "Y", "La", "Y"], "cell": [[5.778, 0.0, 0.0], [0.0, 5.778, 0.0], [0.0, 0.0, 7.890769]], "positions": [[1.30005, 1.58895, -0.197258], [4.18905, 1.30005, 0.197258], [1.58895, 4.47795, -0.197258], [4.47795, 4.18905, 0.197258], [0.288916, 0.0, 1.972692], [2.600084, 2.889, 1.972692], [1.30005, 1.58895, 4.142643], [4.18905, 1.30005, 3.748126], [1.58895, 4.47795, 4.142643], [4.47795, 4.18905, 3.748126], [-0.288916, 0.0, 5.918077], [3.177916, 2.889, 5.918077], [0.0, 0.0, 0.0], [2.889, 2.889, 0.0], [0.0, 0.0, 3.945385], [2.889, 2.889, 3.945385], [2.889, 0.0, 1.972692], [0.0, 2.889, 1.972692], [2.889, 0.0, 5.918077], [0.0, 2.889, 5.918077]]}, "structure_after_relaxing_A": {"symbols": ["O", "O", "O", "O", "O", "O", "O", "O", "O", "O", "O", "O", "Sc", "Sc", "Sc", "Sc", "La", "Y", "La", "Y"], "cell": [[5.778, 0.0, 0.0], [0.0, 5.778, 0.0], [0.0, 0.0, 7.874106]], "positions": [[1.115602, 1.787116, 7.381711], [4.041317, 1.14565, 0.408538], [1.736683, 4.63235, 7.465568], [4.662398, 3.990884, 0.492395], [0.583568, 0.3527, 1.968526], [2.162186, 3.074921, 1.968526], [1.115602, 1.787116, 4.429447], [4.041317, 1.14565, 3.528515], [1.736683, 4.63235, 4.345591], [4.662398, 3.990884, 3.444658], [5.194432, -0.3527, 5.905579], [3.615814, 2.703079, 5.905579], [0.0, 0.0, -0.0], [2.889, 2.889, -0.0], [0.0, 0.0, 3.937053], [2.889, 2.889, 3.937053], [2.925295, -0.275988, 1.968526], [-0.055836, 2.59481, 1.968526], [2.852705, 0.275988, 5.905579], [0.055836, 3.18319, 5.905579]]}}], "superlattice": {"thicknesses_A": {"BaHf₀.₅Ti₀.₅O₃": 22.4, "La₀.₅Y₀.₅ScO₃": 25.6}, "atoms_held": [1, 3, 6, 8, 11, 14, 17, 20, 23, 26, 29, 31, 34, 36, 39, 42, 45, 48, 51, 53, 56, 59, 63, 66, 70, 73, 76, 79, 82, 85, 89, 92, 95, 98, 102, 105, 108, 111, 115, 118], "structure_before_relaxing_A": {"symbols": ["O", "O", "O", "O", "O", "O", "O", "O", "O", "O", "O", "O", "O", "O", "O", "O", "O", "O", "O", "O", "O", "O", "O", "O", "O", "O", "O", "O", "O", "O", "O", "O", "O", "Hf", "Hf", "Hf", "Ti", "Ti", "Ti", "Ti", "Ti", "Hf", "Hf", "Hf", "Ba", "Ba", "Ba", "Ba", "Ba", "Ba", "Ba", "Ba", "Ba", "Ba", "Ba", "O", "O", "O", "O", "O", "O", "O", "O", "O", "O", "O", "O", "O", "O", "O", "O", "O", "O", "O", "O", "O", "O", "O", "O", "O", "O", "O", "O", "O", "O", "O", "O", "O", "O", "O", "O", "O", "O", "O", "Sc", "Sc", "Sc", "Sc", "Sc", "Sc", "Sc", "Sc", "Sc", "Sc", "Sc", "Sc", "Sc", "La", "La", "La", "Y", "Y", "Y", "La", "La", "La", "La", "Y", "Y", "Y"], "cell": [[5.778, 0.0, 0.0], [0.0, 5.778, 0.0], [0.000866, 0.0, 48.029907]], "positions": [[1.481771, 1.480787, 48.029304], [1.48122, 1.480787, 8.159056], [1.481535, 1.480787, 16.318715], [4.297528, 1.480911, 8.160235], [4.297843, 1.480911, 16.319894], [1.481653, 4.297089, 48.029331], [1.481102, 4.297089, 8.159083], [1.481417, 4.297089, 16.318742], [4.29741, 4.297213, 8.160262], [4.297725, 4.297213, 16.319921], [0.000935, 5.777984, 2.092254], [0.00125, 5.777984, 10.251913], [0.001565, 5.777984, 18.411572], [2.888222, 2.888984, 1.987575], [2.888537, 2.888984, 10.147234], [2.888852, 2.888984, 18.306893], [1.40837, 1.408089, 4.080405], [1.408685, 1.408089, 12.240064], [1.409, 1.408089, 20.399723], [4.370063, 1.408213, 4.079227], [4.370378, 1.408213, 12.238886], [4.370693, 1.408213, 20.398545], [1.408252, 4.369787, 4.080432], [1.408567, 4.369787, 12.240091], [1.408882, 4.369787, 20.39975], [4.369945, 4.369911, 4.079254], [4.37026, 4.369911, 12.238913], [4.370575, 4.369911, 20.398572], [5.77738, 1.6e-05, 6.067405], [5.777695, 1.6e-05, 14.227064], [2.890092, 2.889016, 6.172083], [2.890407, 2.889016, 14.331742], [2.890722, 2.889016, 22.491401], [0.0, -0.0, 0.0], [0.000315, -0.0, 8.159659], [0.00063, -0.0, 16.319318], [2.889315, 2.889, 8.159659], [2.88963, 2.889, 16.319318], [0.000157, -0.0, 4.079829], [0.000472, -0.0, 12.239488], [0.000787, -0.0, 20.399147], [2.889157, 2.889, 4.079829], [2.889472, 2.889, 12.239488], [2.889787, 2.889, 20.399147], [2.889064, 1.9e-05, 2.039923], [2.889379, 1.9e-05, 10.199582], [2.889694, 1.9e-05, 18.359241], [9.3e-05, 2.889019, 2.039907], [0.000408, 2.889019, 10.199566], [0.000723, 2.889019, 18.359225], [2.889251, 5.777981, 6.119736], [2.889566, 5.777981, 14.279395], [0.000221, 2.888981, 6.119752], [0.000536, 2.888981, 14.279411], [0.000851, 2.888981, 22.43907], [1.116468, 1.787116, 23.915194], [1.116468, 1.787116, 31.7893], [1.116468, 1.787116, 39.663406], [4.042183, 1.14565, 24.816127], [4.042183, 1.14565, 32.690233], [4.042183, 1.14565, 40.564339], [4.041317, 1.14565, 0.408538], [1.737549, 4.63235, 23.999051], [1.737549, 4.63235, 31.873157], [1.737549, 4.63235, 39.747263], [4.663264, 3.990884, 24.899984], [4.663264, 3.990884, 32.77409], [4.663264, 3.990884, 40.648196], [4.662398, 3.990884, 0.492395], [0.584434, 0.3527, 26.376115], [0.584434, 0.3527, 34.250221], [0.584434, 0.3527, 42.124327], [2.163052, 3.074921, 26.376115], [2.163052, 3.074921, 34.250221], [2.163052, 3.074921, 42.124327], [1.116468, 1.787116, 28.837036], [1.116468, 1.787116, 36.711142], [1.116468, 1.787116, 44.585248], [4.042183, 1.14565, 27.936104], [4.042183, 1.14565, 35.81021], [4.042183, 1.14565, 43.684316], [1.737549, 4.63235, 28.75318], [1.737549, 4.63235, 36.627286], [1.737549, 4.63235, 44.501392], [4.663264, 3.990884, 27.852247], [4.663264, 3.990884, 35.726353], [4.663264, 3.990884, 43.600459], [5.195298, 5.4253, 22.439062], [5.195298, 5.4253, 30.313168], [5.195298, 5.4253, 38.187274], [5.195298, 5.4253, 46.06138], [3.61668, 2.703079, 30.313168], [3.61668, 2.703079, 38.187274], [3.61668, 2.703079, 46.06138], [0.000866, -0.0, 24.407589], [0.000866, -0.0, 32.281695], [0.000866, -0.0, 40.155801], [2.889866, 2.889, 24.407589], [2.889866, 2.889, 32.281695], [2.889866, 2.889, 40.155801], [2.889, 2.889, 0.0], [0.000866, -0.0, 28.344642], [0.000866, -0.0, 36.218748], [0.000866, -0.0, 44.092854], [2.889866, 2.889, 28.344642], [2.889866, 2.889, 36.218748], [2.889866, 2.889, 44.092854], [2.926161, 5.502012, 26.376115], [2.926161, 5.502012, 34.250221], [2.926161, 5.502012, 42.124327], [5.72303, 2.59481, 26.376115], [5.72303, 2.59481, 34.250221], [5.72303, 2.59481, 42.124327], [2.853571, 0.275988, 22.439062], [2.853571, 0.275988, 30.313168], [2.853571, 0.275988, 38.187274], [2.853571, 0.275988, 46.06138], [0.056702, 3.18319, 30.313168], [0.056702, 3.18319, 38.187274], [0.056702, 3.18319, 46.06138]]}, "structure_after_relaxing_A": {"symbols": ["O", "O", "O", "O", "O", "O", "O", "O", "O", "O", "O", "O", "O", "O", "O", "O", "O", "O", "O", "O", "O", "O", "O", "O", "O", "O", "O", "O", "O", "O", "O", "O", "O", "Hf", "Hf", "Hf", "Ti", "Ti", "Ti", "Ti", "Ti", "Hf", "Hf", "Hf", "Ba", "Ba", "Ba", "Ba", "Ba", "Ba", "Ba", "Ba", "Ba", "Ba", "Ba", "O", "O", "O", "O", "O", "O", "O", "O", "O", "O", "O", "O", "O", "O", "O", "O", "O", "O", "O", "O", "O", "O", "O", "O", "O", "O", "O", "O", "O", "O", "O", "O", "O", "O", "O", "O", "O", "O", "O", "Sc", "Sc", "Sc", "Sc", "Sc", "Sc", "Sc", "Sc", "Sc", "Sc", "Sc", "Sc", "Sc", "La", "La", "La", "Y", "Y", "Y", "La", "La", "La", "La", "Y", "Y", "Y"], "cell": [[5.778, 0.0, 0.0], [0.0, 5.778, 0.0], [0.000866, 0.0, 48.029907]], "positions": [[1.153761, 1.699857, 47.566117], [1.48122, 1.480787, 8.159056], [1.482112, 1.483118, 16.291581], [4.297528, 1.480911, 8.160235], [4.301421, 1.486783, 16.343565], [1.634831, 4.564271, 47.623196], [1.481102, 4.297089, 8.159083], [1.48051, 4.296441, 16.286214], [4.29741, 4.297213, 8.160262], [4.296691, 4.299702, 16.339022], [0.135433, 5.790353, 2.077664], [0.00125, 5.777984, 10.251913], [0.092636, 5.764317, 18.404557], [2.753968, 2.895224, 2.05068], [2.888537, 2.888984, 10.147234], [2.809765, 2.894, 18.293872], [1.422552, 1.370599, 4.154105], [1.408685, 1.408089, 12.240064], [1.443332, 1.393805, 20.542692], [4.379185, 1.400155, 4.061882], [4.370378, 1.408213, 12.238886], [4.373092, 1.392289, 20.251549], [1.384422, 4.34586, 4.151274], [1.408567, 4.369787, 12.240091], [1.49861, 4.439209, 20.589381], [4.365222, 4.365791, 4.059932], [4.37026, 4.369911, 12.238913], [4.392388, 4.366546, 20.281372], [5.753619, -0.006169, 6.075142], [5.777695, 1.6e-05, 14.227064], [2.904015, 2.886376, 6.193756], [2.890407, 2.889016, 14.331742], [3.182058, 2.712406, 22.378942], [-0.047548, 0.032616, -0.012558], [0.000315, 0.0, 8.159659], [4.3e-05, 0.00453, 16.324278], [2.889315, 2.889, 8.159659], [2.872097, 2.897083, 16.30949], [0.036445, -0.01865, 4.106391], [0.000472, 0.0, 12.239488], [-0.069668, 0.045224, 20.430153], [2.894408, 2.867419, 4.090027], [2.889472, 2.889, 12.239488], [2.901501, 2.948215, 20.385356], [2.90484, -0.043466, 2.118479], [2.889379, 1.9e-05, 10.199582], [2.875153, 0.021609, 18.338948], [0.006138, 2.860291, 2.096473], [0.000408, 2.889019, 10.199566], [-0.003887, 2.901103, 18.333534], [2.899723, 5.76741, 6.139866], [2.889566, 5.777981, 14.279395], [0.000842, 2.881169, 6.137508], [0.000536, 2.888981, 14.279411], [0.037763, 2.951005, 22.446811], [1.403786, 1.518155, 24.090747], [1.116468, 1.787116, 31.7893], [1.119136, 1.78788, 39.646415], [4.223376, 1.207563, 24.797393], [4.042183, 1.14565, 32.690233], [4.048538, 1.16106, 40.555932], [4.037437, 1.131682, 0.110337], [1.86065, 4.627941, 24.046565], [1.737549, 4.63235, 31.873157], [1.730393, 4.633485, 39.734499], [4.684796, 4.008433, 24.912819], [4.663264, 3.990884, 32.77409], [4.65201, 4.006207, 40.643249], [4.648017, 4.046886, 0.107001], [0.603785, 0.293559, 26.42142], [0.584434, 0.3527, 34.250221], [0.595603, 0.374273, 42.095481], [2.156384, 3.079932, 26.401466], [2.163052, 3.074921, 34.250221], [2.144623, 3.083002, 42.096261], [1.105104, 1.788011, 28.832181], [1.116468, 1.787116, 36.711142], [1.102762, 1.808088, 44.57572], [4.065372, 1.164657, 27.905138], [4.042183, 1.14565, 35.81021], [4.040195, 1.158785, 43.650579], [1.728495, 4.617129, 28.794037], [1.737549, 4.63235, 36.627286], [1.750267, 4.663771, 44.446855], [4.653758, 3.991387, 27.866895], [4.663264, 3.990884, 35.726353], [4.669253, 4.00347, 43.596682], [5.407721, 5.769627, 22.33201], [5.184067, 5.422775, 30.324438], [5.195298, 5.4253, 38.187274], [5.257588, 5.493564, 46.003109], [3.618265, 2.693193, 30.317086], [3.61668, 2.703079, 38.187274], [3.563314, 2.727394, 45.985896], [0.098329, -0.057007, 24.453398], [0.000866, 0.0, 32.281695], [0.001188, 0.009986, 40.140797], [2.902544, 2.842369, 24.469627], [2.889866, 2.889, 32.281695], [2.882098, 2.893449, 40.142449], [2.945742, 2.933522, -0.048987], [0.009124, -0.02119, 28.360003], [0.000866, 0.0, 36.218748], [0.014466, 0.019007, 44.039342], [2.885928, 2.90095, 28.353153], [2.889866, 2.889, 36.218748], [2.858738, 2.897017, 44.054923], [2.961521, 5.52843, 26.326035], [2.926161, 5.502012, 34.250221], [2.928694, 5.506449, 42.104221], [5.710879, 2.551161, 26.441488], [5.72303, 2.59481, 34.250221], [5.703339, 2.606864, 42.107496], [2.856042, 0.192046, 22.412634], [2.853811, 0.276293, 30.317982], [2.853571, 0.275988, 38.187274], [2.855509, 0.281178, 46.030852], [0.05845, 3.18246, 30.320901], [0.056702, 3.18319, 38.187274], [-0.002693, 3.203686, 46.045751]]}}, "run_times": ["r²SCAN relaxation of a strained layer in the DFT code, 4 runs (20 atoms): 58 to 125 s each on 16 vCPUs (AMD EPYC, Intel Xeon).", "r²SCAN bands and permittivity of a strained layer in the DFT code, 2 runs (20 atoms): 69 to 217 s each on 16 vCPUs (AMD EPYC, Intel Xeon).", "r²SCAN, HSE06, dielectric-dependent hybrid and spin–orbit levels of a strained layer in the DFT code, 2 runs (20 atoms): 185 to 243 s each on 16 vCPUs (AMD EPYC, Intel Xeon).", "r²SCAN relaxation of the superlattice (120 atoms): 481 s on 16 vCPUs (Intel Xeon)."]}